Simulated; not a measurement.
{"material": "A free film of polar orthorhombic (Pca2₁) ZrO2 with (111) faces, 5 layers of cations thick, at its crystal's own lattice, with 1 × (O added as a peroxide) on each face of the cell", "series": ["A free film of polar orthorhombic (Pca2₁) ZrO2 with (111) faces, 5 layers of cations thick, at its crystal's own lattice, with both faces ended alike. What changes is the ending.", "A free film of a compound in the phase polar orthorhombic (Pca2₁) with (111) faces, 5 layers of cations thick, at its crystal's own lattice, with 1 × (O added as a peroxide) on each face of the cell. What changes is the compound.", "A free film of ZrO2 with faces that come from the fluorite cube's {111}, 5 layers of cations thick, at its crystal's own lattice, with 1 × (O added as a peroxide) on each face of the cell. What changes is the phase and its face.", "A free film of polar orthorhombic (Pca2₁) ZrO2 with (111) faces, 5 layers of cations thick, at its crystal's own lattice, with n × (O added as a peroxide) on each face of the cell. What changes is the number n."], "method": "Plane-wave PAW DFT in VASP 6.6.1, with static nuclei and a 600 eV cutoff, on a neutral periodic film of Zr20O42 with 14 Å of vacuum and a dipole correction. It was cut from the crystal's r²SCAN+rVV10 structure (indexed on a cell of 5.273, 5.062 and 5.085 Å at 90.0°, 90.0° and 90.0°), with a face of 7.175 × 7.310 Å at 60.8°. Energies are on a 1×2 k-mesh that is shifted off Γ. Levels are on a 2×2 one with Γ, which can miss a band's edge, and so are HSE06's energies, as differences from r²SCAN+rVV10's. One-shot HSE06 is HSE06's energy and levels on r²SCAN+rVV10's orbitals, without self-consistency. There is no vibrational energy, substrate or electrode. The learned potential PET-MAD, with an electrostatic term of ours, relaxed 867 arrangements of a face on 1 cut of the crystal, with the inside held, and then 78 whole films. It also relaxed 2 starts made from the forms that like films take at another thickness or strain, in a smaller cell or in a like compound. This film comes from such a start. With steps from PET-MAD, r²SCAN+rVV10 relaxed 7 structures, and this is the lowest that keeps the phase. The others ended +0.18, +0.30, +0.31, -0.41, +0.46 and +0.65 eV from it. No larger cell was searched, and no other phase unless this film or a like one fell into it. Every atom was free, with no symmetry. The other functionals' values are single points on that structure and on its crystal's. By our own marks, a film keeps its phase if at most a twentieth of its middle layers' bonds break, as few are new, and as vectors they lie within 0.35 Å of the crystal's on average. A bond that moves by over 1.2 Å counts as broken.", "known_errors": ["We have no measured energy for this sort of ending.", "The crystals' ionisation energies in HSE06, one-shot or self-consistent, against 9 from photoemission on oxides and GaN: 7% off on average (our mark is 10%), and 3 are too large in size; the changes between them are 71% off (mark 50%), and 24 of 27 go the right way. This missed our marks.", "A search with twice the effort, from another seed, found a lower form, by over 0.02 J/m², in 3 of 34 films with an ending or moved ions that keep their phase. The largest gain was 0.09 J/m², or 8% of their mean surface energy.", "The records give the forms so found, but a film with no such start may have missed as much.", "In PBEsol, Quantum ESPRESSO's energies for each area differ from VASP's by 1.1% on average, in 82 of our bare films.", "On average over the 319 of our bare ZrO2 films that had both, one-shot HSE06 differs from self-consistent HSE06 by 0.2% in the energy for each area, +0.05 eV (+0.6%) in the ionisation energy and +0.12 eV (+2.4%) in the gap."], "doubts": ["Some of these results are doubtful; see the notes after them."], "thickness_at_the_crystal's_density_nm": 1.48, "r²SCAN+rVV10_phase": "Of the 53 bonds that its middle has as cut, it has broken 0, and it has made 0 new. As vectors they lie 0.13 Å from the crystal's. The coordination there is 6.5. So it keeps its phase. It is only metastable, as another film that was found lies 0.41 eV a cell (21 meV per cation) lower in r²SCAN+rVV10, at the same lattice. Of the 53 bonds that that one's middle has as cut, it has broken 0, and it has made 7 new. As vectors they lie 0.47 Å from the crystal's. The coordination there is 6.8. So it has left its phase, as it was cut. Of the compound's crystals that we calculated, each turned and strained to fit, the nearest to its middle is tetragonal (P4₂/nmc), with the atoms a root-mean-square 0.04 Å off, and the next is cubic P-43m (the rhombohedral R3m phase before any strain), at 0.15 Å.", "energies": {"about": "The film's energy over that of its crystal and the gases, for the area of its two faces, so it's their mean. The cell takes up 1 O2, as free molecules at 0 K.", "excess_energy_J_per_m2": {"r²SCAN+rVV10": 1.621, "r²SCAN": 1.417, "PBEsol": 1.323, "LDA": 1.46, "one-shot HSE06": 1.371, "spread_as_percent_of_the_main_value": 18}, "the_compound's_usual_phase": "monoclinic (P2₁/c)", "the_film's_energy_over_that_phase's_crystal_and_the_gases_meV_per_cation": {"r²SCAN+rVV10": 497.8, "r²SCAN": 454.8, "PBEsol": 430.3, "LDA": 457.0, "one-shot HSE06": 454.0}, "its_own_crystal's_part_of_that_meV_per_cation": {"r²SCAN+rVV10": 34.8, "r²SCAN": 50.0, "PBEsol": 52.3, "LDA": 40.1, "one-shot HSE06": 62.4}, "coverage": "2.19 × (O added as a peroxide) per nm²", "energy_of_the_change_from_the_bare_film_eV": {"for": "each (O added as a peroxide)", "r²SCAN+rVV10": 0.093, "r²SCAN": 0.196, "PBEsol": 0.092, "LDA": -0.212, "one-shot HSE06": 0.359, "methods_agree_on_the_sign": "no"}}, "r²SCAN+rVV10_stress": {"about": "The film's stress beyond its crystal's, as the mean of its two faces. It's positive where a face would shrink, and x is along the cell's first axis.", "excess_stress_N_per_m": {"xx": 3.25, "yy": 3.96, "xy": 0.37}}, "r²SCAN+rVV10_polarisation": {"the_crystal's_bound_charge_by_formal_charges": "0.91 e on each face of the cell (32 μC/cm²), positive on the bottom", "cations'_mean_shift_against_the_anions_along_x_y_and_the_normal_A": {"in_the_crystal": [0.205, -0.115, -0.169], "in_the_film's_middle": [0.188, -0.087, -0.054]}, "about_that_shift": "The film's is the crystal's, plus the mean change in each middle cation's offset from the centre of the 8 anions that are its nearest in the unstrained crystal. ", "that_shift_in_the_middle_along_the_crystal's_as_percent_of_it": 69}, "levels_eV": {"the_top's_vacuum_over_the_bottom's": {"r²SCAN+rVV10": 1.73, "r²SCAN": 1.73, "PBEsol": 1.57, "LDA": 1.58}, "about_the_edges": "Against the vacuum beside each face. The film's own edges are its last filled and first empty levels, wherever in the film they lie. The crystal's edges are those of the bulk, placed by the mean potential at the middle layers' cations, so they leave out surface states and confinement.", "the_film's_own_edges": {"r²SCAN+rVV10": {"top": {"ionisation_energy": 6.76, "electron_affinity": 4.85}, "bottom": {"ionisation_energy": 5.04, "electron_affinity": 3.13}, "gap": 1.91}, "one-shot HSE06": {"top": {"ionisation_energy": 7.65, "electron_affinity": 4.32}, "bottom": {"ionisation_energy": 5.93, "electron_affinity": 2.6}, "gap": 3.33}}, "the_crystal's_edges": {"r²SCAN+rVV10": {"top": {"ionisation_energy": 8.26, "electron_affinity": 3.88}, "bottom": {"ionisation_energy": 6.54, "electron_affinity": 2.15}, "gap": 4.39}, "one-shot HSE06": {"top": {"ionisation_energy": 9.01, "electron_affinity": 3.4}, "bottom": {"ionisation_energy": 7.28, "electron_affinity": 1.68}, "gap": 5.6}}, "change_in_the_crystal's_ionisation_energy_from_the_bare_film_as_the_faces'_mean": {"r²SCAN+rVV10": -0.04, "one-shot HSE06": -0.05, "methods_agree_on_the_sign": "too close to tell"}, "a_triplet's_energy_over_this_state_in_r²SCAN+rVV10": "about 3.1. "}, "r²SCAN+rVV10_structure": {"about": "Coordinations are Hoppe's effective ones, with their weighted bond lengths. An anion's charge is Bader's, with its hydrogens'. A face's anions are those down to 1.2 Å under its outer layer of cations.", "space_group_within_0.05_A": "P1", "its_cut_leaves_two_like_faces": false, "the_crystal": {"coordination": 6.8, "bond_A": 2.148, "bader_charge_e": 2.68, "anions": ["4 O on 3 cations at 2.12 Å, -1.33 e", "4 O on 4 cations at 2.19 Å, -1.35 e"]}, "layers_of_cations_from_the_top": {"coordination": [6.1, 6.4, 6.5, 6.5, 6.2], "bond_A": [2.148, 2.136, 2.137, 2.137, 2.153], "bader_charge_e": [2.66, 2.68, 2.68, 2.68, 2.66]}, "spacings_between_them_A": [2.988, 2.984, 2.984, 3.004], "their_changes_from_the_crystal's_percent": [0.7, 0.6, 0.6, 1.3], "each_face's_anions_and_any_foreign_ones_inside": {"top": ["1 O on 2 cations at 2.03 Å, -1.29 e", "4 O on 3 cations at 2.15 Å, -1.32 e", "2 O on 4 cations at 2.22 Å, -1.33 e", "2 O of a peroxide on 2 cations at 2.23 Å, -0.67 e"], "bottom": ["5 O on 3 cations at 2.17 Å, -1.33 e", "2 O on 4 cations at 2.20 Å, -1.35 e", "2 O of a peroxide on 2 cations at 2.25 Å, -0.70 e"]}, "cell_A": [[7.175, 0.0, 0.0], [3.572, 6.378, 0.0], [0.0, 0.0, 28.7]], "fractional_positions": {"O": "0.4324 0.2978 0.7568; 0.2339 0.2853 0.7544; 0.7744 0.9054 0.7336; 0.8065 0.3194 0.7327; 0.3019 0.8679 0.7316; 0.1534 0.6303 0.7055; 0.6567 0.6708 0.6868; 0.1262 0.2032 0.6753; 0.5409 0.2519 0.6720; 0.9487 0.9588 0.6434; 0.4076 0.6221 0.6334; 0.4711 0.9914 0.6301; 0.9731 0.5511 0.6296; 0.8077 0.3322 0.6013; 0.3270 0.3497 0.5823; 0.7855 0.8713 0.5719; 0.1956 0.9404 0.5695; 0.5935 0.6395 0.5401; 0.0656 0.3174 0.5281; 0.1321 0.6740 0.5253; 0.6415 0.2264 0.5249; 0.4662 0.0170 0.4983; 0.9895 0.0324 0.4784; 0.4436 0.5530 0.4680; 0.8423 0.6322 0.4652; 0.2554 0.3228 0.4354; 0.7233 0.0031 0.4244; 0.7933 0.3579 0.4213; 0.3053 0.9101 0.4211; 0.1216 0.7028 0.3982; 0.6506 0.7161 0.3719; 0.1027 0.2407 0.3635; 0.5138 0.3091 0.3597; 0.9188 0.0127 0.3312; 0.3643 0.7018 0.3272; 0.9671 0.5906 0.3178; 0.4427 0.0459 0.3165; 0.7742 0.3965 0.2801; 0.3051 0.4019 0.2681; 0.7676 0.9062 0.2619; 0.1528 0.0047 0.2548; 0.3509 0.8086 0.2432", "Zr": "0.9838 0.9993 0.7127; 0.4670 0.0377 0.7113; 0.4733 0.5262 0.7084; 0.9695 0.4935 0.7063; 0.6496 0.6813 0.6104; 0.6491 0.1665 0.6068; 0.1422 0.2098 0.6044; 0.1310 0.7023 0.6007; 0.3200 0.3572 0.5057; 0.3104 0.8488 0.5029; 0.8018 0.8969 0.5005; 0.7893 0.3878 0.4973; 0.9812 0.0395 0.4014; 0.9667 0.5369 0.3998; 0.4603 0.5775 0.3962; 0.4496 0.0727 0.3931; 0.6327 0.7275 0.2976; 0.1226 0.2762 0.2945; 0.6324 0.1997 0.2938; 0.1200 0.7530 0.2859"}}, "notes_on_the_results": {"doubts": ["By formal charges, the crystal's polarisation and any moved ions leave over 11 μC/cm² on each face. So its energy and stress include those of the field and the changed polarisation throughout it, and aren't its faces' own.", "No barrier towards the lower film was calculated, so this one may only rest on a shoulder on the way there."]}, "run_times": ["a crystal's r²SCAN+rVV10 relaxation in VASP, with steps from PET-MAD, 10 runs (12 to 24 atoms): 274 to 1,537 s each on 16 vCPUs (AMD EPYC, Intel Xeon).", "a search of the faces with the learned potential PET-MAD, 5 runs (60 to 62 atoms): 288 to 996 s each on 16 vCPUs (AMD EPYC, Intel Xeon).", "a film's r²SCAN+rVV10 relaxation in VASP, with steps from PET-MAD, 10 runs (60 to 62 atoms): 636 to 2,165 s each on 16 vCPUs (AMD EPYC, Intel Xeon).", "relaxations with the learned potential PET-MAD, 3 runs (60 to 62 atoms): 67 to 103 s each on 8 vCPUs (AMD EPYC, Intel Xeon).", "a film's single points in VASP, in r²SCAN+rVV10, r²SCAN, PBEsol and the LDA, with Bader's charges by critic2, 2 runs (60 to 62 atoms): 2,123 to 2,293 s each on 16 vCPUs (AMD EPYC, Intel Xeon).", "a film's r²SCAN+rVV10 single point in VASP, as a triplet (62 atoms): 4,228 s on 16 vCPUs (AMD EPYC).", "a film's one-shot HSE06 single point in VASP, after one in r²SCAN+rVV10, 2 runs (60 to 62 atoms): 1,203 to 1,918 s each on 16 vCPUs (AMD EPYC).", "a crystal's single points in VASP, in r²SCAN+rVV10, r²SCAN, PBEsol and the LDA, with Bader's charges by critic2 (12 atoms): 209 s on 8 vCPUs (Intel Xeon).", "a crystal's one-shot HSE06 single point in VASP, after one in r²SCAN+rVV10, 3 runs (12 atoms): 171 to 297 s each on 8 vCPUs (AMD EPYC).", "a crystal's single points in VASP, in r²SCAN+rVV10, r²SCAN, PBEsol and the LDA, with Bader's charges by critic2, 2 runs (12 atoms): 179 to 240 s each on 16 vCPUs (AMD EPYC).", "a crystal's r²SCAN+rVV10 relaxation in VASP, with steps from PET-MAD, 2 runs (12 atoms): 330 to 446 s each on 8 vCPUs (Intel Xeon).", "a molecule's r²SCAN+rVV10 relaxation in VASP, with steps from PET-MAD, and its single points in the other functionals (2 atoms): 832 s on 16 vCPUs (AMD EPYC)."]}